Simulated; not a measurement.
{"formula": "HfNbMo4", "space_group": "Cmmm", "property": "optical response and colour of a metal", "method": {"name": "r²SCAN", "program": "dft", "known_error": "In our tests on 21 metals, its reflectance near 633 nm missed the measured one by 4 percentage points in the median, but by 19 to 28 in copper, TiN and AuAl₂, and in an earlier test by 38 in VN."}, "notes": ["The spectrum is that of independent particles, without local fields or spin–orbit coupling. The free electrons' damping isn't calculated, but taken as 0.1 eV. The transitions between bands are smeared by 0.1 eV, and their lifetimes, which would smooth peaks and dips, are left out.", "A reflectance is a flat surface's at normal incidence, and the colour is that of its mirror reflection in daylight. They and ε are means over polarisations. The film is free-standing and has that mean ε, and the sunlight is AM1.5G. The sphere is far smaller than the wavelength, and a value for a range is a mean over photon energy.", "The lowest plasmon is taken as the first energy at which ε₁ rises through zero with an ε₂ under 2, or under 5 if that zero is sharp. The strongest peak of energy loss can lie far higher. Over 8 eV ε₁ often grazes zero, so the plasmon can be many eV wide, and another zero could have counted. Its energy hasn't been tested against measurement."], "values": {"unscreened_plasma_energy_of_free_electrons_eV": 6.28, "least_unscreened_plasma_energy_over_polarisations_eV": 5.02, "polarisation_of_plasmon_and_onset": "along a", "lowest_plasmon_eV": 10.94, "interband_onset_eV": null, "reflectance_percent": {"450 nm": 60, "550 nm": 59, "633 nm": 59, "650 nm": 60}, "permittivity_at_633_nm": {"ε1": 1.2, "ε2": 30}, "interband_ε2": {"0.5 eV": 60, "0.75 eV": 44, "1 eV": 38, "1.25 eV": 36, "1.5 eV": 37, "2 eV": 29, "3 eV": 23, "5 eV": 16}, "colour_CIELAB": {"L*": 81, "a*": 0, "b*": -1, "C*": 1}, "sunlight_absorbed_by_an_opaque_piece_percent": 35, "daylight_through_a_10_nm_film_percent": 14, "width_of_hyperbolic_range_eV": 0.0, "absorption_of_a_small_sphere_in_water_um2_per_um3": {"400 to 700 nm": 9.4, "700 to 1350 nm": 3.8}, "mean_interband_ε2_from_800_to_2500_nm": 41}, "structure": {"cell": {"a": 4.522, "b": 9.83, "c": 4.529}, "sites": [["Hf", "2a", 0, 0, 0], ["Nb", "2c", 0.5, 0, 0.5], ["Mo", "4i", 0, 0.3242, 0], ["Mo", "4j", 0, 0.1744, 0.5]], "relaxed_in": "r²SCAN", "starting_structure": "a calculated one from the Alexandria database"}, "ground_state": {"method": "r²SCAN", "program": "dft", "energy_above_hull_meV_per_atom": 30, "magnetic_order": "none"}, "notes_on_the_results": {"notes": ["The free electrons' plasma energy is 6.28 eV (6.8 along a, 5.0 along b and 6.8 along c). The plasmon is given for light polarised along a, where the crystal conducts best. That polarisation's ε₁ first rises through zero at 1.31 eV, but with an ε₂ of 37 that is too damped to count as a plasmon. The lowest zero that is sharp, or has little loss, is the plasmon at 10.94 eV.", "For light polarised along a, the ε₂ of the transitions between bands is already over 1 at 0.3 eV, the lowest energy that is looked at, so no onset is given. A clear window, in which it stays under 1 just above the plasmon, is looked for only where the plasmon lies under 5 eV.", "At 633 nm, depending on the polarisation, it reflects 57% along a, 62% along b and 57% along c, a contrast of 5 points.", "The absorption of a small sphere of it in water has no strong, clear peak between 0.5 and 5 eV, but rises to 30 μm² per μm³ by 5 eV. The sphere's plasmon needs ε₁ near −3.5 and a small ε₂.", "From 1.38 eV to 1.89 eV, ε₁ is negative for one polarisation and positive for another, and that is the widest of several such stretches. But to count as hyperbolic it has to be larger in size than ε₂ in both, and no such range is 0.05 eV wide. Within that stretch it comes nearest at 1.48 eV, where ε is −3.0 + 39i along a, 3.2 + 38i along b and −4.4 + 37i along c."]}, "run_times": {"this_property": ["r²SCAN single point with independent-particle optics (6 atoms, 640 k-points, 320-point k-mesh for the optics, 110 bands, k·p interpolation between the k-points): 1.7 min on 4 vCPUs (AMD EPYC)."]}}